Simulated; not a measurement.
{"formula": "La2ZrN2Se2", "space_group": "I4/mmm", "property": "effective masses", "method": {"name": "r²SCAN without spin–orbit coupling or phonons, as the bare bands' conductivity masses, averaged over each edge's carriers at 300 K", "program": "The DFT code and BoltzTraP2 26.3.1", "known_error": "In our tests against HSE06 with spin–orbit coupling, r²SCAN's mean masses were 8% off for the electrons of 12 semiconductors and 13% off for the holes of nine, which were mostly too light."}, "notes": ["A carrier's mass is the harmonic mean over directions.", "The distance to the next band is the least at one k-point, among the states within 0.1 eV of the edge.", "Spin–orbit coupling splits a degenerate valence top, and can make the holes' density-of-states mass lighter.", "Values are capped at 50 mₑ. A heavier mass is only rough, and the interpolation's noise can make it far too light."], "values": {"electron_mass_mₑ": 0.35, "electron_masses_by_direction_mₑ": {"in the ab plane": 0.23, "along c": "over 50"}, "electron_density_of_states_mass_mₑ": 1.0, "effective_density_of_conduction_states_at_300_K_per_cm3": 2.5e+19, "conduction_bottom_at": "Γ", "distance_to_the_next_conduction_band_eV": 0.25, "hole_mass_mₑ": 0.46, "hole_masses_by_direction_mₑ": {"in the ab plane": 0.34, "along c": 1.6}, "hole_density_of_states_mass_mₑ": 0.86, "effective_density_of_valence_states_at_300_K_per_cm3": 2e+19, "valence_top_at": "Γ", "distance_to_the_next_valence_band_eV": 0.0}, "structure": {"cell": {"a": 4.3, "c": 15.419}, "sites": [["La", "4e", 0, 0, 0.3863], ["Zr", "2a", 0, 0, 0], ["N", "4c", 0, 0.5, 0], ["Se", "4e", 0, 0, 0.1784]], "relaxed_in": "r²SCAN", "starting_structure": "a calculated one from the Alexandria database"}, "ground_state": {"method": "r²SCAN", "program": "dft", "energy_above_hull_meV_per_atom": 39, "magnetic_order": "none"}, "notes_on_the_results": {"notes": ["Electrons, whose edge lies at Γ: 0.23 mₑ in the ab plane and 190 along c, with a harmonic mean of 0.35. Their density-of-states mass, with all bands and valleys, is 1.00 mₑ. At the edge's own wavevector, the next band lies 0.38 eV higher. Among the states within 0.1 eV of the edge, that vertical distance falls to about 0.25 eV.", "Two bands meet at the valence top, to within 5 meV.", "The remaining notes are on the crystal's structure and ground state.", "At its size, the gap in r²SCAN is typically 20 to 40% too narrow, by our tests, and can be under half the real one."]}, "run_times": {"this_property": ["r²SCAN single point with band energies, 3 runs (7 atoms, 147 k-points): from 12 s (bands at 136 k-points) to 14 s (bands at 121 k-points) on 4 vCPUs (AMD EPYC), summing to 39 s.", "r²SCAN single point with band energies, 3 runs (7 atoms, 147 k-points): from 6 s (bands at 245 k-points) to 9 s (bands at 320 k-points) on 16 vCPUs (AMD EPYC), summing to 22 s.", "BoltzTraP2, band interpolation and Boltzmann transport (7 atoms, 6 bands, 526 irreducible k-points): 17 s on 4 vCPUs (AMD EPYC).", "Together these used 9.6 vCPU-minutes."]}}